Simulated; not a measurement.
{"material": "amorphous Sr₀.₆Hf₀.₄O₁.₄ on GaN", "family": "amorphous insulators on GaN and silicon carbide", "design": {"channel": "GaN", "host": "Sr", "guest": "Hf", "share": 0.4, "nitrogen": 0}, "what": "one periodic stack of amorphous Sr₀.₆Hf₀.₄O₁.₄ and GaN(0001), with two interfaces", "formula": "Ga120Hf18Sr27H18N120O72", "method": "Quenched from the melt with the learned potential PET-MAD, and partly relaxed in r²SCAN with the channel's inner planes held. The barriers use this stack's line-up, HSE06 edges for the channel, and dielectric-dependent PBE0 edges for the vibrating glass. The channel is two mirrored halves, whose backs are capped with hydrogen and face each other across a gap.", "check_against_measurements": {"summary": "Barriers for holes were compared with 18 photoemission values from three groups, mostly of simple oxides on GaN. A change of insulator within one group's values was 0.63 eV off, against 1.03 eV for predicting no change, but among the metal oxides alone it was hardly better than predicting no change. Barriers for electrons failed the same check (1.6 eV off, no better than no change), and oxynitrides, the interface's own dipole and the other properties are unchecked.", "properties": {"barrier for holes": {"bar": "missed, with an error in a change of 0.63 eV, where 0.5 was allowed and predicting no change gives 1.03", "least_change_taken_as_resolved": "0.65 eV"}}, "failed": {"barrier for electrons": "an error in a change of 1.63 eV, against a bar of 0.50 and 1.60 for predicting no change"}}, "known_limit": "Against 12 measured cases on GaN and SiC, ten of this method's conduction edges were within about 0.8 eV, as often high as low. MgO's was about 3 eV too low, and that of an oxide of Al and Ti 1.5 eV too high. So a change in the barrier for electrons between insulators was no better than predicting none.", "caveats": ["By our own rule, a cell is partly crystallised if its cations' strongest Bragg peak is over half a perfect crystal's. Glassy ones have 0.15 to 0.4 of it, and some lie between.", "The hybrid's gaps of these glasses can miss those of real films by about 2 eV either way. Silica's is 9.9 eV against a measured 8.9 (Afanas'ev and Stesmans, 2000), and MgO's barriers on GaN are 2.3 eV for holes and 0.1 for electrons, against a measured 1.2 and 2.8 (Supardan and colleagues, 2019)."], "quench_ps": 13.8, "partly_crystallised": false, "strongest_bragg_peak_of_the_cations": 0.273, "barriers_ev": {"electrons": 0.987, "holes": 1.429}, "r2scan_gap_at_one_k_point_ev": 2.016, "largest_force_left_ev_angstrom": 0.098, "structure_from_learned_potential": {"lattice_angstrom": [[9.567, 5.524, 0.0], [-9.567, 5.524, 0.0], [0.0, 0.0, 49.475]], "sites_fractional": [["Ga", 0.0044, 0.5212, 0.5648], ["Ga", 0.1472, 0.8174, 0.5638], ["Ga", 0.0014, 0.9967, 0.567], ["Ga", 0.1654, 0.3331, 0.5689], ["Ga", 0.3184, 0.6542, 0.5665], ["Ga", 0.3345, 0.1656, 0.5681], ["Ga", 0.495, 0.4962, 0.5694], ["Ga", 0.6741, 0.834, 0.572], ["Ga", 0.4864, 0.9877, 0.5704], ["Ga", 0.6681, 0.3439, 0.5676], ["Ga", 0.8527, 0.6664, 0.5633], ["Ga", 0.8296, 0.1749, 0.5702], ["N", 0.1705, 0.6705, 0.55], ["N", 0.3224, 0.9918, 0.5557], ["N", 0.1672, 0.1678, 0.555], ["N", 0.3319, 0.4952, 0.5541], ["N", 0.4991, 0.8253, 0.5571], ["N", 0.4971, 0.3331, 0.5544], ["N", 0.6734, 0.664, 0.5576], ["N", 0.8333, 0.0058, 0.5566], ["N", 0.6563, 0.1637, 0.5568], ["N", 0.831, 0.4941, 0.5508], ["N", 0.998, 0.838, 0.55], ["N", 0.0007, 0.3425, 0.5565], ["Ga", 0.1675, 0.6669, 0.5123], ["Ga", 0.3326, 0.9994, 0.5153], ["Ga", 0.1671, 0.167, 0.5153], ["Ga", 0.3331, 0.4988, 0.5149], ["Ga", 0.5004, 0.8325, 0.5164], ["Ga", 0.4997, 0.3336, 0.5151], ["Ga", 0.6669, 0.6665, 0.516], ["Ga", 0.8328, 0.0006, 0.5162], ["Ga", 0.6652, 0.1662, 0.5163], ["Ga", 0.8326, 0.4984, 0.5127], ["Ga", 0.0001, 0.8346, 0.5122], ["Ga", 0.0001, 0.3342, 0.5157], ["N", 0.0, 0.5, 0.5017], ["N", 0.1667, 0.8333, 0.5017], ["N", 0.0, 0.0, 0.5017], ["N", 0.1667, 0.3333, 0.5017], ["N", 0.3333, 0.6667, 0.5017], ["N", 0.3333, 0.1667, 0.5017], ["N", 0.5, 0.5, 0.5017], ["N", 0.6667, 0.8333, 0.5017], ["N", 0.5, 0.0, 0.5017], ["N", 0.6667, 0.3333, 0.5017], ["N", 0.8333, 0.6667, 0.5017], ["N", 0.8333, 0.1667, 0.5017], ["Ga", 0.0, 0.5, 0.4621], ["Ga", 0.1667, 0.8333, 0.4621], ["Ga", 0.0, 0.0, 0.4621], ["Ga", 0.1667, 0.3333, 0.4621], ["Ga", 0.3333, 0.6667, 0.4621], ["Ga", 0.3333, 0.1667, 0.4621], ["Ga", 0.5, 0.5, 0.4621], ["Ga", 0.6667, 0.8333, 0.4621], ["Ga", 0.5, 0.0, 0.4621], ["Ga", 0.6667, 0.3333, 0.4621], ["Ga", 0.8333, 0.6667, 0.4621], ["Ga", 0.8333, 0.1667, 0.4621], ["N", 0.1667, 0.6667, 0.4492], ["N", 0.3333, 1.0, 0.4492], ["N", 0.1667, 0.1667, 0.4492], ["N", 0.3333, 0.5, 0.4492], ["N", 0.5, 0.8333, 0.4492], ["N", 0.5, 0.3333, 0.4492], ["N", 0.6667, 0.6667, 0.4492], ["N", 0.8333, 1.0, 0.4492], ["N", 0.6667, 0.1667, 0.4492], ["N", 0.8333, 0.5, 0.4492], ["N", 0.0, 0.8333, 0.4492], ["N", 1.0, 0.3333, 0.4492], ["Ga", 0.1667, 0.6667, 0.4096], ["Ga", 0.3333, 1.0, 0.4096], ["Ga", 0.1667, 0.1667, 0.4096], ["Ga", 0.3333, 0.5, 0.4096], ["Ga", 0.5, 0.8333, 0.4096], ["Ga", 0.5, 0.3333, 0.4096], ["Ga", 0.6667, 0.6667, 0.4096], ["Ga", 0.8333, 1.0, 0.4096], ["Ga", 0.6667, 0.1667, 0.4096], ["Ga", 0.8333, 0.5, 0.4096], ["Ga", 0.0, 0.8333, 0.4096], ["Ga", 1.0, 0.3333, 0.4096], ["N", 0.0, 0.5, 0.3967], ["N", 0.1667, 0.8333, 0.3967], ["N", 0.0, 0.0, 0.3967], ["N", 0.1667, 0.3333, 0.3967], ["N", 0.3333, 0.6667, 0.3967], ["N", 0.3333, 0.1667, 0.3967], ["N", 0.5, 0.5, 0.3967], ["N", 0.6667, 0.8333, 0.3967], ["N", 0.5, 0.0, 0.3967], ["N", 0.6667, 0.3333, 0.3967], ["N", 0.8333, 0.6667, 0.3967], ["N", 0.8333, 0.1667, 0.3967], ["Ga", 0.0, 0.5, 0.3571], ["Ga", 0.1667, 0.8333, 0.3571], ["Ga", 0.0, 0.0, 0.3571], ["Ga", 0.1667, 0.3333, 0.3571], ["Ga", 0.3333, 0.6667, 0.3571], ["Ga", 0.3333, 0.1667, 0.3571], ["Ga", 0.5, 0.5, 0.3571], ["Ga", 0.6667, 0.8333, 0.3571], ["Ga", 0.5, 0.0, 0.3571], ["Ga", 0.6667, 0.3333, 0.3571], ["Ga", 0.8333, 0.6667, 0.3571], ["Ga", 0.8333, 0.1667, 0.3571], ["N", 0.1667, 0.6667, 0.3442], ["N", 0.3333, 1.0, 0.3442], ["N", 0.1667, 0.1667, 0.3442], ["N", 0.3333, 0.5, 0.3442], ["N", 0.5, 0.8333, 0.3442], ["N", 0.5, 0.3333, 0.3442], ["N", 0.6667, 0.6667, 0.3442], ["N", 0.8333, 1.0, 0.3442], ["N", 0.6667, 0.1667, 0.3442], ["N", 0.8333, 0.5, 0.3442], ["N", 0.0, 0.8333, 0.3442], ["N", 1.0, 0.3333, 0.3442], ["H", 0.3333, 1.0, 0.3236], ["H", 0.1667, 0.1667, 0.3236], ["H", 0.3333, 0.5, 0.3236], ["H", 0.5, 0.8333, 0.3236], ["H", 0.6667, 0.6667, 0.3236], ["H", 0.6667, 0.1667, 0.3236], ["H", 0.8333, 0.5, 0.3236], ["H", 0.0, 0.8333, 0.3236], ["H", 1.0, 0.3333, 0.3236], ["Ga", 0.9977, 0.5029, 0.0003], ["Ga", 0.162, 0.8432, 0.9986], ["Ga", 0.9992, 0.9973, 0.0079], ["Ga", 0.1569, 0.3317, 0.9995], ["Ga", 0.3313, 0.667, 0.9975], ["Ga", 0.3221, 0.1639, 0.9978], ["Ga", 0.4977, 0.4978, 0.0021], ["Ga", 0.6597, 0.8287, 0.9983], ["Ga", 0.4985, 0.0024, 0.9984], ["Ga", 0.6697, 0.3359, 0.0001], ["Ga", 0.8271, 0.6673, 0.0041], ["Ga", 0.831, 0.1664, 0.0004], ["N", 0.1668, 0.673, 0.0108], ["N", 0.3346, 0.0055, 0.0123], ["N", 0.1618, 0.1684, 0.0138], ["N", 0.3261, 0.4973, 0.012], ["N", 0.4967, 0.8335, 0.0119], ["N", 0.4963, 0.3283, 0.0122], ["N", 0.6604, 0.6687, 0.0146], ["N", 0.8286, 0.996, 0.0122], ["N", 0.6652, 0.1667, 0.0128], ["N", 0.8326, 0.5018, 0.0144], ["N", 0.9961, 0.8313, 0.0159], ["N", 0.9944, 0.3345, 0.0136], ["Ga", 0.1674, 0.6681, 0.0513], ["Ga", 0.3342, 0.0013, 0.0516], ["Ga", 0.1688, 0.1691, 0.0534], ["Ga", 0.3321, 0.5003, 0.052], ["Ga", 0.4992, 0.8333, 0.0516], ["Ga", 0.4997, 0.3319, 0.0519], ["Ga", 0.6656, 0.6676, 0.0533], ["Ga", 0.8305, 0.999, 0.053], ["Ga", 0.6656, 0.1664, 0.0522], ["Ga", 0.8333, 0.4992, 0.0532], ["Ga", 0.0006, 0.8318, 0.0545], ["Ga", 0.9994, 0.3337, 0.0526], ["N", 0.0, 0.5, 0.0654], ["N", 0.1667, 0.8333, 0.0654], ["N", 0.0, 0.0, 0.0654], ["N", 0.1667, 0.3333, 0.0654], ["N", 0.3333, 0.6667, 0.0654], ["N", 0.3333, 0.1667, 0.0654], ["N", 0.5, 0.5, 0.0654], ["N", 0.6667, 0.8333, 0.0654], ["N", 0.5, 0.0, 0.0654], ["N", 0.6667, 0.3333, 0.0654], ["N", 0.8333, 0.6667, 0.0654], ["N", 0.8333, 0.1667, 0.0654], ["Ga", 0.0, 0.5, 0.105], ["Ga", 0.1667, 0.8333, 0.105], ["Ga", 0.0, 0.0, 0.105], ["Ga", 0.1667, 0.3333, 0.105], ["Ga", 0.3333, 0.6667, 0.105], ["Ga", 0.3333, 0.1667, 0.105], ["Ga", 0.5, 0.5, 0.105], ["Ga", 0.6667, 0.8333, 0.105], ["Ga", 0.5, 0.0, 0.105], ["Ga", 0.6667, 0.3333, 0.105], ["Ga", 0.8333, 0.6667, 0.105], ["Ga", 0.8333, 0.1667, 0.105], ["N", 0.1667, 0.6667, 0.1179], ["N", 0.3333, 1.0, 0.1179], ["N", 0.1667, 0.1667, 0.1179], ["N", 0.3333, 0.5, 0.1179], ["N", 0.5, 0.8333, 0.1179], ["N", 0.5, 0.3333, 0.1179], ["N", 0.6667, 0.6667, 0.1179], ["N", 0.8333, 1.0, 0.1179], ["N", 0.6667, 0.1667, 0.1179], ["N", 0.8333, 0.5, 0.1179], ["N", 0.0, 0.8333, 0.1179], ["N", 1.0, 0.3333, 0.1179], ["Ga", 0.1667, 0.6667, 0.1575], ["Ga", 0.3333, 1.0, 0.1575], ["Ga", 0.1667, 0.1667, 0.1575], ["Ga", 0.3333, 0.5, 0.1575], ["Ga", 0.5, 0.8333, 0.1575], ["Ga", 0.5, 0.3333, 0.1575], ["Ga", 0.6667, 0.6667, 0.1575], ["Ga", 0.8333, 1.0, 0.1575], ["Ga", 0.6667, 0.1667, 0.1575], ["Ga", 0.8333, 0.5, 0.1575], ["Ga", 0.0, 0.8333, 0.1575], ["Ga", 1.0, 0.3333, 0.1575], ["N", 0.0, 0.5, 0.1704], ["N", 0.1667, 0.8333, 0.1704], ["N", 0.0, 0.0, 0.1704], ["N", 0.1667, 0.3333, 0.1704], ["N", 0.3333, 0.6667, 0.1704], ["N", 0.3333, 0.1667, 0.1704], ["N", 0.5, 0.5, 0.1704], ["N", 0.6667, 0.8333, 0.1704], ["N", 0.5, 0.0, 0.1704], ["N", 0.6667, 0.3333, 0.1704], ["N", 0.8333, 0.6667, 0.1704], ["N", 0.8333, 0.1667, 0.1704], ["Ga", 0.0, 0.5, 0.21], ["Ga", 0.1667, 0.8333, 0.21], ["Ga", 0.0, 0.0, 0.21], ["Ga", 0.1667, 0.3333, 0.21], ["Ga", 0.3333, 0.6667, 0.21], ["Ga", 0.3333, 0.1667, 0.21], ["Ga", 0.5, 0.5, 0.21], ["Ga", 0.6667, 0.8333, 0.21], ["Ga", 0.5, 0.0, 0.21], ["Ga", 0.6667, 0.3333, 0.21], ["Ga", 0.8333, 0.6667, 0.21], ["Ga", 0.8333, 0.1667, 0.21], ["N", 0.1667, 0.6667, 0.2229], ["N", 0.3333, 1.0, 0.2229], ["N", 0.1667, 0.1667, 0.2229], ["N", 0.3333, 0.5, 0.2229], ["N", 0.5, 0.8333, 0.2229], ["N", 0.5, 0.3333, 0.2229], ["N", 0.6667, 0.6667, 0.2229], ["N", 0.8333, 1.0, 0.2229], ["N", 0.6667, 0.1667, 0.2229], ["N", 0.8333, 0.5, 0.2229], ["N", 0.0, 0.8333, 0.2229], ["N", 1.0, 0.3333, 0.2229], ["H", 0.3333, 1.0, 0.2435], ["H", 0.1667, 0.1667, 0.2435], ["H", 0.3333, 0.5, 0.2435], ["H", 0.5, 0.8333, 0.2435], ["H", 0.6667, 0.6667, 0.2435], ["H", 0.6667, 0.1667, 0.2435], ["H", 0.8333, 0.5, 0.2435], ["H", 0.0, 0.8333, 0.2435], ["H", 1.0, 0.3333, 0.2435], ["Hf", 0.3169, 0.3044, 0.627], ["Sr", 0.1078, 0.7344, 0.7691], ["Sr", 0.3199, 0.322, 0.7566], ["O", 0.7844, 0.1779, 0.7241], ["Hf", 0.4904, 0.6309, 0.9416], ["O", 0.0215, 0.767, 0.6637], ["Sr", 0.9239, 0.0649, 0.628], ["Sr", 0.2813, 0.5058, 0.8823], ["Hf", 0.8358, 0.2796, 0.6894], ["Sr", 0.6775, 0.6365, 0.7512], ["O", 0.2941, 0.2111, 0.9631], ["O", 0.0609, 0.1638, 0.7495], ["O", 0.8368, 0.2048, 0.6071], ["O", 0.9585, 0.2434, 0.6658], ["O", 0.2746, 0.4667, 0.8331], ["O", 0.1066, 0.0794, 0.9106], ["Sr", 0.0275, 0.3615, 0.7412], ["O", 0.6768, 0.7559, 0.8553], ["O", 0.2726, 0.1285, 0.7222], ["O", 0.6518, 0.8274, 0.9597], ["O", 0.7048, 0.3661, 0.9635], ["O", 0.9986, 0.6698, 0.5899], ["O", 0.3628, 0.1787, 0.606], ["O", 0.2024, 0.9899, 0.773], ["Sr", 0.7595, 0.9667, 0.7434], ["O", 0.5509, 0.7453, 0.7308], ["Hf", 0.3618, 0.6447, 0.7495], ["O", 0.8045, 0.6327, 0.8046], ["Sr", 0.893, 0.9002, 0.8086], ["O", 0.374, 0.0303, 0.851], ["O", 0.7019, 0.0478, 0.86], ["O", 0.6686, 0.264, 0.6719], ["O", 0.1013, 0.3078, 0.9633], ["Sr", 0.4424, 0.7554, 0.6233], ["Sr", 0.5587, 0.3648, 0.6969], ["O", 0.3949, 0.146, 0.9025], ["Hf", 0.1946, 0.2582, 0.9341], ["O", 0.0409, 0.6146, 0.8475], ["Sr", 0.1786, 0.9348, 0.6271], ["O", 0.6339, 0.4538, 0.8546], ["O", 0.1516, 0.9127, 0.9664], ["Hf", 0.2025, 0.2603, 0.8305], ["O", 0.1615, 0.546, 0.7721], ["Hf", 0.9188, 0.776, 0.6944], ["O", 0.9006, 0.864, 0.7612], ["O", 0.691, 0.5406, 0.9176], ["O", 0.5099, 0.0044, 0.9612], ["Hf", 0.2638, 0.8117, 0.8536], ["O", 0.5295, 0.6641, 0.9], ["O", 0.2292, 0.2572, 0.87], ["Hf", 0.2336, 0.0745, 0.8786], ["Hf", 0.603, 0.8639, 0.8788], ["Hf", 0.3021, 0.0395, 0.8095], ["O", 0.8022, 0.369, 0.8211], ["Hf", 0.8415, 0.5497, 0.9439], ["O", 0.4497, 0.567, 0.7749], ["Sr", 0.288, 0.8672, 0.9324], ["O", 0.3977, 0.3878, 0.6645], ["O", 0.1578, 0.3076, 0.607], ["O", 0.8246, 0.1489, 0.9631], ["O", 0.7632, 0.1882, 0.9159], ["O", 0.5124, 0.9284, 0.9077], ["Hf", 0.0776, 0.9966, 0.7406], ["O", 0.1553, 0.8662, 0.8814], ["Sr", 0.7201, 0.6165, 0.6204], ["Sr", 0.7026, 0.1032, 0.8134], ["O", 0.4943, 0.1099, 0.794], ["O", 0.5273, 0.5177, 0.9659], ["Sr", 0.939, 0.8899, 0.9395], ["O", 0.9574, 0.9665, 0.7046], ["Sr", 0.9343, 0.1334, 0.8802], ["O", 0.4269, 0.7818, 0.8538], ["O", 0.2292, 0.827, 0.8144], ["O", 0.5595, 0.3743, 0.7474], ["Sr", 0.153, 0.215, 0.6887], ["O", 0.0036, 0.7245, 0.9256], ["O", 0.7631, 0.9359, 0.9087], ["O", 0.9675, 0.4651, 0.7031], ["O", 0.6913, 0.9076, 0.7934], ["O", 0.3403, 0.25, 0.8046], ["O", 0.0107, 0.9488, 0.6016], ["Sr", 0.0665, 0.4549, 0.8156], ["O", 0.4524, 0.965, 0.6071], ["Sr", 0.5994, 0.1802, 0.879], ["O", 0.0035, 0.2062, 0.8252], ["Sr", 0.5924, 0.3607, 0.7947], ["O", 0.0692, 0.3198, 0.9118], ["Hf", 0.9355, 0.3248, 0.9379], ["O", 0.235, 0.6044, 0.6], ["O", 0.9838, 0.4947, 0.9627], ["Sr", 0.5066, 0.3142, 0.9379], ["Sr", 0.5067, 0.688, 0.8167], ["O", 0.3503, 0.6629, 0.9598], ["O", 0.3171, 0.8002, 0.742], ["O", 0.8357, 0.6874, 0.9679], ["O", 0.3431, 0.7001, 0.6665], ["Hf", 0.6674, 0.6052, 0.8806], ["Hf", 0.8334, 0.5486, 0.8363], ["O", 0.9064, 0.4616, 0.9113], ["Sr", 0.1726, 0.6943, 0.6946], ["O", 0.1477, 0.0432, 0.836], ["Hf", 0.663, 0.0058, 0.9371], ["O", 0.4728, 0.4902, 0.6072], ["Sr", 0.0426, 0.4293, 0.6249], ["O", 0.6862, 0.8223, 0.6094], ["O", 0.3597, 0.4304, 0.9232], ["O", 0.8662, 0.6729, 0.8716], ["O", 0.7007, 0.4084, 0.6028], ["O", 0.2759, 0.4864, 0.7234], ["O", 0.0407, 0.7868, 0.7243], ["Hf", 0.0192, 0.6455, 0.8911], ["O", 0.1698, 0.1322, 0.6473], ["Sr", 0.6166, 0.1918, 0.6244], ["Sr", 0.4254, 0.0558, 0.7442], ["Sr", 0.4672, 0.6144, 0.6878], ["O", 0.7173, 0.6281, 0.6972], ["O", 0.2108, 0.6747, 0.8907]]}, "structure_after_r2scan": {"lattice_angstrom": [[9.567, 5.524, 0.0], [-9.567, 5.524, 0.0], [0.0, 0.0, 49.475]], "sites_fractional": [["Ga", 0.0036, 0.5202, 0.5644], ["Ga", 0.1491, 0.8176, 0.5639], ["Ga", 0.0044, 0.9966, 0.567], ["Ga", 0.1686, 0.3339, 0.5686], ["Ga", 0.3209, 0.6553, 0.5666], ["Ga", 0.3368, 0.1665, 0.5677], ["Ga", 0.4978, 0.4972, 0.5687], ["Ga", 0.6771, 0.8341, 0.5716], ["Ga", 0.4895, 0.9893, 0.57], ["Ga", 0.6696, 0.3436, 0.5674], ["Ga", 0.854, 0.6662, 0.5632], ["Ga", 0.8324, 0.1743, 0.5698], ["N", 0.1715, 0.6699, 0.5501], ["N", 0.3243, 0.9921, 0.5557], ["N", 0.1695, 0.1685, 0.5548], ["N", 0.334, 0.4964, 0.554], ["N", 0.5014, 0.8262, 0.557], ["N", 0.4993, 0.3337, 0.554], ["N", 0.6756, 0.6644, 0.5572], ["N", 0.8364, 0.0057, 0.5563], ["N", 0.6591, 0.1644, 0.5566], ["N", 0.8315, 0.4942, 0.5504], ["N", 0.9998, 0.8377, 0.5499], ["N", 0.0033, 0.3432, 0.5565], ["Ga", 0.1677, 0.6671, 0.5124], ["Ga", 0.3326, 0.9993, 0.5154], ["Ga", 0.1673, 0.1671, 0.5153], ["Ga", 0.3333, 0.499, 0.5149], ["Ga", 0.5006, 0.8325, 0.5164], ["Ga", 0.5001, 0.3338, 0.515], ["Ga", 0.6673, 0.6666, 0.516], ["Ga", 0.8333, 0.0006, 0.5161], ["Ga", 0.6654, 0.1663, 0.5162], ["Ga", 0.8325, 0.4985, 0.5125], ["Ga", 0.0002, 0.8346, 0.5123], ["Ga", 0.0006, 0.3344, 0.5157], ["N", 0.0, 0.5, 0.5017], ["N", 0.1667, 0.8333, 0.5017], ["N", 0.0, 0.0, 0.5017], ["N", 0.1667, 0.3333, 0.5017], ["N", 0.3333, 0.6667, 0.5017], ["N", 0.3333, 0.1667, 0.5017], ["N", 0.5, 0.5, 0.5017], ["N", 0.6667, 0.8333, 0.5017], ["N", 0.5, 0.0, 0.5017], ["N", 0.6667, 0.3333, 0.5017], ["N", 0.8333, 0.6667, 0.5017], ["N", 0.8333, 0.1667, 0.5017], ["Ga", 0.0, 0.5, 0.4621], ["Ga", 0.1667, 0.8333, 0.4621], ["Ga", 0.0, 0.0, 0.4621], ["Ga", 0.1667, 0.3333, 0.4621], ["Ga", 0.3333, 0.6667, 0.4621], ["Ga", 0.3333, 0.1667, 0.4621], ["Ga", 0.5, 0.5, 0.4621], ["Ga", 0.6667, 0.8333, 0.4621], ["Ga", 0.5, 0.0, 0.4621], ["Ga", 0.6667, 0.3333, 0.4621], ["Ga", 0.8333, 0.6667, 0.4621], ["Ga", 0.8333, 0.1667, 0.4621], ["N", 0.1667, 0.6667, 0.4492], ["N", 0.3333, 1.0, 0.4492], ["N", 0.1667, 0.1667, 0.4492], ["N", 0.3333, 0.5, 0.4492], ["N", 0.5, 0.8333, 0.4492], ["N", 0.5, 0.3333, 0.4492], ["N", 0.6667, 0.6667, 0.4492], ["N", 0.8333, 1.0, 0.4492], ["N", 0.6667, 0.1667, 0.4492], ["N", 0.8333, 0.5, 0.4492], ["N", 0.0, 0.8333, 0.4492], ["N", 1.0, 0.3333, 0.4492], ["Ga", 0.1667, 0.6667, 0.4096], ["Ga", 0.3333, 1.0, 0.4096], ["Ga", 0.1667, 0.1667, 0.4096], ["Ga", 0.3333, 0.5, 0.4096], ["Ga", 0.5, 0.8333, 0.4096], ["Ga", 0.5, 0.3333, 0.4096], ["Ga", 0.6667, 0.6667, 0.4096], ["Ga", 0.8333, 1.0, 0.4096], ["Ga", 0.6667, 0.1667, 0.4096], ["Ga", 0.8333, 0.5, 0.4096], ["Ga", 0.0, 0.8333, 0.4096], ["Ga", 1.0, 0.3333, 0.4096], ["N", 0.0, 0.5, 0.3967], ["N", 0.1667, 0.8333, 0.3967], ["N", 0.0, 0.0, 0.3967], ["N", 0.1667, 0.3333, 0.3967], ["N", 0.3333, 0.6667, 0.3967], ["N", 0.3333, 0.1667, 0.3967], ["N", 0.5, 0.5, 0.3967], ["N", 0.6667, 0.8333, 0.3967], ["N", 0.5, 0.0, 0.3967], ["N", 0.6667, 0.3333, 0.3967], ["N", 0.8333, 0.6667, 0.3967], ["N", 0.8333, 0.1667, 0.3967], ["Ga", 0.0, 0.5, 0.3571], ["Ga", 0.1667, 0.8333, 0.3571], ["Ga", 0.0, 0.0, 0.3571], ["Ga", 0.1667, 0.3333, 0.3571], ["Ga", 0.3333, 0.6667, 0.3571], ["Ga", 0.3333, 0.1667, 0.3571], ["Ga", 0.5, 0.5, 0.3571], ["Ga", 0.6667, 0.8333, 0.3571], ["Ga", 0.5, 0.0, 0.3571], ["Ga", 0.6667, 0.3333, 0.3571], ["Ga", 0.8333, 0.6667, 0.3571], ["Ga", 0.8333, 0.1667, 0.3571], ["N", 0.1667, 0.6667, 0.3442], ["N", 0.3333, 1.0, 0.3442], ["N", 0.1667, 0.1667, 0.3442], ["N", 0.3333, 0.5, 0.3442], ["N", 0.5, 0.8333, 0.3442], ["N", 0.5, 0.3333, 0.3442], ["N", 0.6667, 0.6667, 0.3442], ["N", 0.8333, 1.0, 0.3442], ["N", 0.6667, 0.1667, 0.3442], ["N", 0.8333, 0.5, 0.3442], ["N", 0.0, 0.8333, 0.3442], ["N", 1.0, 0.3333, 0.3442], ["H", 0.3333, 1.0, 0.3236], ["H", 0.1667, 0.1667, 0.3236], ["H", 0.3333, 0.5, 0.3236], ["H", 0.5, 0.8333, 0.3236], ["H", 0.6667, 0.6667, 0.3236], ["H", 0.6667, 0.1667, 0.3236], ["H", 0.8333, 0.5, 0.3236], ["H", 0.0, 0.8333, 0.3236], ["H", 1.0, 0.3333, 0.3236], ["Ga", 0.0007, 0.5022, 0.0], ["Ga", 0.1657, 0.8423, 0.9983], ["Ga", 0.0011, 0.9981, 0.0083], ["Ga", 0.1601, 0.3316, 0.9993], ["Ga", 0.3349, 0.6664, 0.9971], ["Ga", 0.3262, 0.1643, 0.9978], ["Ga", 0.5012, 0.4975, 0.0017], ["Ga", 0.6627, 0.8287, 0.9984], ["Ga", 0.5022, 0.0022, 0.9981], ["Ga", 0.6735, 0.3362, 0.9998], ["Ga", 0.8301, 0.6669, 0.0029], ["Ga", 0.8338, 0.1663, 0.0004], ["N", 0.17, 0.672, 0.0107], ["N", 0.3377, 0.0053, 0.0122], ["N", 0.1651, 0.1688, 0.0137], ["N", 0.3298, 0.4973, 0.0118], ["N", 0.4994, 0.8331, 0.0118], ["N", 0.5001, 0.3287, 0.0122], ["N", 0.6641, 0.6684, 0.0142], ["N", 0.8304, 0.996, 0.0125], ["N", 0.6683, 0.1668, 0.0127], ["N", 0.836, 0.5023, 0.0141], ["N", 0.9987, 0.8315, 0.0153], ["N", 0.9977, 0.3343, 0.0134], ["Ga", 0.1679, 0.668, 0.0512], ["Ga", 0.3348, 0.0013, 0.0516], ["Ga", 0.1693, 0.1695, 0.0533], ["Ga", 0.3326, 0.5004, 0.0518], ["Ga", 0.4993, 0.8333, 0.0515], ["Ga", 0.5002, 0.332, 0.0518], ["Ga", 0.6662, 0.6676, 0.053], ["Ga", 0.8304, 0.999, 0.053], ["Ga", 0.6658, 0.1664, 0.052], ["Ga", 0.8336, 0.4994, 0.0529], ["Ga", 0.0005, 0.8313, 0.0541], ["Ga", 0.9997, 0.3338, 0.0525], ["N", 0.0, 0.5, 0.0654], ["N", 0.1667, 0.8333, 0.0654], ["N", 0.0, 0.0, 0.0654], ["N", 0.1667, 0.3333, 0.0654], ["N", 0.3333, 0.6667, 0.0654], ["N", 0.3333, 0.1667, 0.0654], ["N", 0.5, 0.5, 0.0654], ["N", 0.6667, 0.8333, 0.0654], ["N", 0.5, 0.0, 0.0654], ["N", 0.6667, 0.3333, 0.0654], ["N", 0.8333, 0.6667, 0.0654], ["N", 0.8333, 0.1667, 0.0654], ["Ga", 0.0, 0.5, 0.105], ["Ga", 0.1667, 0.8333, 0.105], ["Ga", 0.0, 0.0, 0.105], ["Ga", 0.1667, 0.3333, 0.105], ["Ga", 0.3333, 0.6667, 0.105], ["Ga", 0.3333, 0.1667, 0.105], ["Ga", 0.5, 0.5, 0.105], ["Ga", 0.6667, 0.8333, 0.105], ["Ga", 0.5, 0.0, 0.105], ["Ga", 0.6667, 0.3333, 0.105], ["Ga", 0.8333, 0.6667, 0.105], ["Ga", 0.8333, 0.1667, 0.105], ["N", 0.1667, 0.6667, 0.1179], ["N", 0.3333, 1.0, 0.1179], ["N", 0.1667, 0.1667, 0.1179], ["N", 0.3333, 0.5, 0.1179], ["N", 0.5, 0.8333, 0.1179], ["N", 0.5, 0.3333, 0.1179], ["N", 0.6667, 0.6667, 0.1179], ["N", 0.8333, 1.0, 0.1179], ["N", 0.6667, 0.1667, 0.1179], ["N", 0.8333, 0.5, 0.1179], ["N", 0.0, 0.8333, 0.1179], ["N", 1.0, 0.3333, 0.1179], ["Ga", 0.1667, 0.6667, 0.1575], ["Ga", 0.3333, 1.0, 0.1575], ["Ga", 0.1667, 0.1667, 0.1575], ["Ga", 0.3333, 0.5, 0.1575], ["Ga", 0.5, 0.8333, 0.1575], ["Ga", 0.5, 0.3333, 0.1575], ["Ga", 0.6667, 0.6667, 0.1575], ["Ga", 0.8333, 1.0, 0.1575], ["Ga", 0.6667, 0.1667, 0.1575], ["Ga", 0.8333, 0.5, 0.1575], ["Ga", 0.0, 0.8333, 0.1575], ["Ga", 1.0, 0.3333, 0.1575], ["N", 0.0, 0.5, 0.1704], ["N", 0.1667, 0.8333, 0.1704], ["N", 0.0, 0.0, 0.1704], ["N", 0.1667, 0.3333, 0.1704], ["N", 0.3333, 0.6667, 0.1704], ["N", 0.3333, 0.1667, 0.1704], ["N", 0.5, 0.5, 0.1704], ["N", 0.6667, 0.8333, 0.1704], ["N", 0.5, 0.0, 0.1704], ["N", 0.6667, 0.3333, 0.1704], ["N", 0.8333, 0.6667, 0.1704], ["N", 0.8333, 0.1667, 0.1704], ["Ga", 0.0, 0.5, 0.21], ["Ga", 0.1667, 0.8333, 0.21], ["Ga", 0.0, 0.0, 0.21], ["Ga", 0.1667, 0.3333, 0.21], ["Ga", 0.3333, 0.6667, 0.21], ["Ga", 0.3333, 0.1667, 0.21], ["Ga", 0.5, 0.5, 0.21], ["Ga", 0.6667, 0.8333, 0.21], ["Ga", 0.5, 0.0, 0.21], ["Ga", 0.6667, 0.3333, 0.21], ["Ga", 0.8333, 0.6667, 0.21], ["Ga", 0.8333, 0.1667, 0.21], ["N", 0.1667, 0.6667, 0.2229], ["N", 0.3333, 1.0, 0.2229], ["N", 0.1667, 0.1667, 0.2229], ["N", 0.3333, 0.5, 0.2229], ["N", 0.5, 0.8333, 0.2229], ["N", 0.5, 0.3333, 0.2229], ["N", 0.6667, 0.6667, 0.2229], ["N", 0.8333, 1.0, 0.2229], ["N", 0.6667, 0.1667, 0.2229], ["N", 0.8333, 0.5, 0.2229], ["N", 0.0, 0.8333, 0.2229], ["N", 1.0, 0.3333, 0.2229], ["H", 0.3333, 1.0, 0.2435], ["H", 0.1667, 0.1667, 0.2435], ["H", 0.3333, 0.5, 0.2435], ["H", 0.5, 0.8333, 0.2435], ["H", 0.6667, 0.6667, 0.2435], ["H", 0.6667, 0.1667, 0.2435], ["H", 0.8333, 0.5, 0.2435], ["H", 0.0, 0.8333, 0.2435], ["H", 1.0, 0.3333, 0.2435], ["Hf", 0.3258, 0.3088, 0.6266], ["Sr", 0.1274, 0.7348, 0.7692], ["Sr", 0.3411, 0.3231, 0.7567], ["O", 0.8073, 0.1842, 0.7238], ["Hf", 0.4991, 0.6303, 0.9415], ["O", 0.0419, 0.7686, 0.6635], ["Sr", 0.937, 0.0702, 0.6285], ["Sr", 0.2984, 0.5067, 0.8818], ["Hf", 0.8552, 0.2891, 0.6897], ["Sr", 0.7013, 0.6385, 0.7512], ["O", 0.301, 0.2072, 0.9627], ["O", 0.0838, 0.1671, 0.7469], ["O", 0.844, 0.2042, 0.6066], ["O", 0.9748, 0.2524, 0.6657], ["O", 0.2962, 0.4663, 0.8325], ["O", 0.1215, 0.0789, 0.9098], ["Sr", 0.0502, 0.3655, 0.7409], ["O", 0.694, 0.7547, 0.8549], ["O", 0.2949, 0.1293, 0.7212], ["O", 0.6586, 0.8256, 0.9598], ["O", 0.7117, 0.3638, 0.9631], ["O", 0.9978, 0.6673, 0.5897], ["O", 0.3687, 0.1826, 0.6053], ["O", 0.2242, 0.9916, 0.7725], ["Sr", 0.7822, 0.9711, 0.7432], ["O", 0.574, 0.7478, 0.7306], ["Hf", 0.3855, 0.6474, 0.7493], ["O", 0.8409, 0.6377, 0.8031], ["Sr", 0.9165, 0.903, 0.8082], ["O", 0.3919, 0.0297, 0.8509], ["O", 0.7182, 0.0437, 0.8598], ["O", 0.6914, 0.2772, 0.6716], ["O", 0.1106, 0.3069, 0.9628], ["Sr", 0.4531, 0.7635, 0.6233], ["Sr", 0.5702, 0.3645, 0.697], ["O", 0.4083, 0.136, 0.9029], ["Hf", 0.2045, 0.2572, 0.9337], ["O", 0.0622, 0.6119, 0.8474], ["Sr", 0.1919, 0.9413, 0.6271], ["O", 0.6526, 0.4552, 0.8513], ["O", 0.1587, 0.906, 0.9655], ["Hf", 0.224, 0.2603, 0.8305], ["O", 0.1852, 0.5479, 0.7716], ["Hf", 0.9384, 0.7747, 0.6942], ["O", 0.922, 0.8687, 0.7604], ["O", 0.6999, 0.5217, 0.9151], ["O", 0.5195, 0.0048, 0.961], ["Hf", 0.2818, 0.8116, 0.8537], ["O", 0.5486, 0.6617, 0.9001], ["O", 0.2533, 0.2585, 0.8697], ["Hf", 0.2502, 0.0725, 0.8784], ["Hf", 0.6197, 0.86, 0.8791], ["Hf", 0.3223, 0.0393, 0.8094], ["O", 0.827, 0.3721, 0.8194], ["Hf", 0.8499, 0.5455, 0.9429], ["O", 0.4732, 0.569, 0.7746], ["Sr", 0.3011, 0.8703, 0.9317], ["O", 0.4137, 0.3925, 0.6636], ["O", 0.1656, 0.3116, 0.6067], ["O", 0.8339, 0.1473, 0.9633], ["O", 0.7746, 0.1861, 0.9159], ["O", 0.5264, 0.9241, 0.9075], ["Hf", 0.0994, 0.9973, 0.7396], ["O", 0.167, 0.8637, 0.8804], ["Sr", 0.7229, 0.6138, 0.6207], ["Sr", 0.7259, 0.1054, 0.8136], ["O", 0.5143, 0.1099, 0.7938], ["O", 0.5346, 0.5163, 0.9655], ["Sr", 0.9535, 0.8892, 0.939], ["O", 0.9777, 0.9657, 0.7034], ["Sr", 0.9507, 0.1283, 0.8795], ["O", 0.443, 0.7781, 0.8541], ["O", 0.2499, 0.8267, 0.8142], ["O", 0.5791, 0.3753, 0.7474], ["Sr", 0.1705, 0.2193, 0.6889], ["O", 0.0098, 0.7208, 0.9244], ["O", 0.7788, 0.9371, 0.9092], ["O", 0.9902, 0.4727, 0.7034], ["O", 0.7138, 0.9103, 0.7928], ["O", 0.3603, 0.249, 0.8043], ["O", 0.0198, 0.952, 0.6015], ["Sr", 0.0897, 0.4558, 0.8151], ["O", 0.4588, 0.9701, 0.6067], ["Sr", 0.6162, 0.1762, 0.8795], ["O", 0.0251, 0.2069, 0.8249], ["Sr", 0.6116, 0.3604, 0.795], ["O", 0.0793, 0.3151, 0.9111], ["Hf", 0.947, 0.3225, 0.9375], ["O", 0.2438, 0.6112, 0.6006], ["O", 0.9899, 0.4914, 0.9624], ["Sr", 0.5135, 0.3089, 0.9376], ["Sr", 0.5255, 0.6929, 0.8162], ["O", 0.358, 0.6616, 0.9595], ["O", 0.3387, 0.8016, 0.7418], ["O", 0.8404, 0.6829, 0.9665], ["O", 0.3776, 0.7225, 0.6679], ["Hf", 0.683, 0.5986, 0.8789], ["Hf", 0.858, 0.5501, 0.8351], ["O", 0.9226, 0.4594, 0.9108], ["Sr", 0.1984, 0.7034, 0.695], ["O", 0.1661, 0.043, 0.8355], ["Hf", 0.674, 0.0041, 0.9373], ["O", 0.4787, 0.4914, 0.6063], ["Sr", 0.0476, 0.4319, 0.6241], ["O", 0.6923, 0.8222, 0.6088], ["O", 0.3694, 0.4289, 0.923], ["O", 0.8821, 0.6688, 0.8706], ["O", 0.7057, 0.4072, 0.6025], ["O", 0.3006, 0.4907, 0.723], ["O", 0.0625, 0.7891, 0.7239], ["Hf", 0.0353, 0.643, 0.8907], ["O", 0.1801, 0.1368, 0.647], ["Sr", 0.6285, 0.1938, 0.6248], ["Sr", 0.447, 0.0576, 0.7445], ["Sr", 0.4919, 0.6222, 0.6875], ["O", 0.7359, 0.6287, 0.6965], ["O", 0.2288, 0.6772, 0.8911]]}, "definitions": "The barrier for holes is the channel's valence edge less the insulator's, and that for electrons is the insulator's conduction edge less the channel's. By our own rule, the glass's valence edge passes over one filled level for every 20 anions, which in oxides usually puts it 0.2 to 0.7 eV under the highest, and with nitrogen can put it further. Its conduction edge passes over up to as many empty levels that are spread over fewer than ten atoms.", "run_times": ["r²SCAN and HSE06 on the channel's crystal (4 atoms): 11 s on 16 vCPUs (Intel Xeon).", "melt, quench and vibrations of the glass with PET-MAD, 6 runs (101 atoms): 1,459 to 1,551 s each on 4 vCPUs (AMD EPYC).", "r²SCAN relaxation of the glass in the DFT code, 6 runs (101 atoms): 190 to 636 s each on 16 vCPUs (AMD EPYC, Intel Xeon).", "levels of the glass in the DFT code, once with HSE06 and twice with dielectric-dependent PBE0, 6 runs (101 atoms): 449 to 887 s each on 16 vCPUs (AMD EPYC, Intel Xeon).", "melt and quench of the insulator on the channel with PET-MAD, 10 runs (285 atoms): 770 to 1,426 s each on 16 vCPUs (AMD EPYC, Intel Xeon).", "r²SCAN relaxation of the stack in the DFT code, 10 runs (375 atoms): 594 to 1,557 s each on 16 vCPUs (AMD EPYC, Intel Xeon)."]}